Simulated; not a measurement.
{"formula": "PbHfO3", "space_group": "Pbam", "property": "the elastic constants, and the bulk, shear and Young's moduli, in HSE06+D3", "method": {"name": "small strains in HSE06, starting from the crystal as relaxed in HSE06+D3", "program": "dft", "run_in": "HSE06+D3", "as_run": ["The DFT code strained the relaxed crystal in HSE06+D3. Its stresses are corrected for a coarse k-mesh by runs of r²SCAN+rVV10."], "in_general": "The crystal is relaxed in HSE06, with D3 dispersion if its ground state is in HSE06+D3 or has layers, chains or molecules, and strained slightly along each independent direction, in its magnetic order. Each cell's atoms are relaxed on a coarse k-mesh, and r²SCAN's change of stress on a fine one corrects for that, except in magnetic, correlated or nearly gapless insulators. The moduli are Hill's means at 0 K. The DFT code relaxes the crystal and each strained cell's atoms, and gives the stresses. Our own scripts combine them and fit the constants."}, "notes": ["The DFT code strained the relaxed crystal in HSE06+D3. Its stresses are corrected for a coarse k-mesh by runs of r²SCAN+rVV10."], "structure": {"cell": {"a": 5.809, "b": 11.663, "c": 8.121}, "sites": [["Pb", "4g", 0.2111, 0.1289, 0], ["Pb", "4h", 0.205, 0.1234, 0.5], ["Hf", "8i", 0.2429, 0.3757, 0.2503], ["O", "4e", 0, 0, 0.2956], ["O", "4f", 0, 0.5, 0.2706], ["O", "4g", 0.2024, 0.9044, 0], ["O", "4h", 0.2273, 0.8443, 0.5], ["O", "8i", 0.0295, 0.2387, 0.2196]], "relaxed_in": "HSE06+D3", "starting_structure": "a measured one from the Crystallography Open Database"}, "values": {"bulk_modulus_in_HSE06+D3_in_GPa": 145, "shear_modulus_in_HSE06+D3_in_GPa": 83, "Young's_modulus_in_HSE06+D3_in_GPa": 210}, "notes_on_the_results": {"notes": ["Elastic constants in GPa (atoms relaxed under strains of about 1%, x along a and y in the plane of a and b): C₁₁ = 220, C₁₂ = 99.4, C₁₃ = 66.5, C₂₂ = 296, C₂₃ = 99.7, C₃₃ = 273, C₄₄ = 80.1, C₅₅ = 73.3, C₆₆ = 91.7.", "A polycrystal, by Hill's mean: bulk modulus 145 GPa, shear modulus 83.3 GPa, Young's modulus 210 GPa, Poisson's ratio 0.26.", "Held at HSE06+D3's lattice and not its own, and with its atoms relaxed, r²SCAN+rVV10 gives a bulk modulus of 154 GPa and a shear modulus of 82.9 GPa."]}, "run_times": {"this_calculation": ["r²SCAN+rVV10 relaxation in a fixed cell for the elastic constants, 7 runs (40 atoms, 36 k-points): from 2.0 min to 3.1 min (both of those: 7 steps) on 16 vCPUs, summing to 16 min.", "HSE06+D3 relaxation in a fixed cell for the elastic constants, 6 runs (40 atoms, 4 k-points): from 4.7 min (5 steps) to 20 min (9 steps) on 16 vCPUs, summing to 67 min.", "r²SCAN+rVV10 single point for the elastic constants, 6 runs (40 atoms, 4 k-points): 30 to 55 s each on 4 vCPUs (AMD EPYC), summing to 4.6 min.", "r²SCAN+rVV10 single point for the elastic constants, 6 runs (40 atoms, 36 k-points): 14 to 54 s each on 16 vCPUs, summing to 2.2 min.", "Together these used 23 vCPU-hours."]}}